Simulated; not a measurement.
{"formula": "Pd4Cu2Zn", "space_group": "P1", "property": "relaxed structure and formation energy", "method": {"name": "r²SCAN", "program": "dft", "known_error": "On alloys and other crystals with few anions or none in our tests, it missed measured formation enthalpies by 0.05 eV per atom and volumes by 1.5% on average. Its competing phases and elements may have used any of our builds. Put on one zero, their energies agreed within 0.13 meV per atom in nine of ten, but about one magnetic run in fifty ended in another state."}, "notes": ["A learned potential took the relaxation's first steps, and DFT finished it. No distortion of lower symmetry was looked for, except any that an order of spins or orbitals brings, so the crystal may be unstable against one.", "The hull is built from a list of measured and predicted phases of these elements, in the same method. Most of those were relaxed by a learned potential and then loosely by DFT, which in a few left the potential's cell as it was.", "In our tests the cohesive energies of 22 transition metals missed by 0.4 eV per atom on average, and a compound carries its elements' errors in proportion.", "The states at the Fermi level are averaged over about 0.1 eV.", "A label such as Pd1 counts that element's sites, in the structure's order.", "The formation energy is relative to fcc Pd (ferromagnetic in r²SCAN, unlike the real metal; the moments lower that metal by about 10 meV per Pd atom), fcc Cu and hcp Zn.", "Our list of phases has no other structure of this formula, so none was compared."], "values": {"formation_energy_eV_per_atom": -0.206, "energy_above_hull_meV_per_atom": 82, "cohesive_energy_eV_per_atom": 3.87, "band_gap_eV": 0.0, "states_at_fermi_level_per_eV_per_atom": 0.37, "unenhanced_sommerfeld_coefficient_mJ_per_K2_per_mol_of_atoms": 0.87, "density_g_per_cm3": 10.56, "volume_Å3_per_atom": 13.88, "magnetic_order": "none", "dimensions_of_bonding": 3, "is_polar": true, "nearest_neighbours_Å": {"Cu–Cu": 2.38, "Cu–Zn": 2.43, "Pd–Zn": 2.46, "Pd–Cu": 2.48}, "neighbours": {"Pd1": "4 Cu (1 at 2.48, 1 at 2.54 and 2 at 2.59 Å), 1 Zn at 2.62 Å and 7 Pd at 2.70 to 3.01 Å", "Pd2": "3 Cu (1 at 2.54, 1 at 2.59 and 1 at 2.61 Å), 8 Pd at 2.62 to 2.91 Å and 1 Zn at 2.69 Å", "Pd3": "4 Cu at 2.56 to 2.66 Å, 3 Zn (1 at 2.56, 1 at 2.65 and 1 at 2.69 Å) and 4 Pd at 2.62 to 2.98 Å", "Pd4": "2 Zn at 2.51 and 2.67 Å, 5 Cu at 2.63 to 2.97 Å and 5 Pd at 2.71 to 2.95 Å", "Pd5": "2 Zn at 2.57 and 3.02 Å, 5 Cu at 2.66 to 2.83 Å and 7 Pd at 2.74 to 2.97 Å", "Pd6": "1 Zn at 2.46 Å, 3 Cu (1 at 2.61, 1 at 2.63 and 1 at 2.68 Å) and 8 Pd at 2.69 to 2.93 Å", "Pd7": "3 Cu (1 at 2.53, 1 at 2.67 and 1 at 2.82 Å), 3 Zn (1 at 2.57, 1 at 2.61 and 1 at 2.88 Å) and 7 Pd at 2.78 to 3.07 Å", "Pd8": "5 Cu at 2.52 to 2.69 Å, 2 Zn at 2.60 and 2.67 Å and 6 Pd at 2.80 to 3.07 Å", "Cu1": "2 Zn at 2.43 and 2.88 Å and 9 Pd at 2.52 to 2.97 Å", "Cu2": "3 Cu (1 at 2.38, 1 at 2.41 and 1 at 2.55 Å), 8 Pd at 2.58 to 2.83 Å and 1 Zn at 2.70 Å [icosahedron]", "Cu3": "2 Cu at 2.45 and 2.55 Å, 7 Pd at 2.48 to 2.96 Å and 2 Zn at 2.61 and 2.72 Å", "Cu4": "3 Cu (1 at 2.38, 1 at 2.41 and 1 at 2.45 Å), 8 Pd at 2.59 to 2.80 Å and 1 Zn at 2.60 Å [icosahedron]", "Zn1": "8 Pd at 2.46 to 2.88 Å and 2 Cu at 2.61 and 2.88 Å", "Zn2": "4 Cu at 2.43 to 2.72 Å and 7 Pd (6 at 2.56 to 2.69 and 1 at 3.02 Å)"}, "lowest_mixture_of_other_formulas": [{"formula": "Pd3Cu2Zn", "space_group": "P-3m1", "share_of_atoms": 0.49, "formation_energy_eV_per_atom": -0.336, "structure_is_by_analogy": true}, {"formula": "Pd4Cu3Zn", "space_group": "I4/mmm", "share_of_atoms": 0.327, "formation_energy_eV_per_atom": -0.286, "structure_is_from": "Alexandria"}, {"formula": "Pd8Zn", "space_group": "I4/mmm", "share_of_atoms": 0.184, "formation_energy_eV_per_atom": -0.166, "structure_is_from": "OQMD"}], "energy_above_that_mixture_meV_per_atom": 82}, "structure": {"cell": {"a": 4.791, "b": 6.435, "c": 6.913, "alpha": 68.28, "beta": 80.79, "gamma": 81.06}, "sites": [["Pd", "1a", 0, 0, 0], ["Pd", "1a", 0.0024, 0.3622, 0.6419], ["Pd", "1a", 0.3318, 0.4368, 0.2875], ["Pd", "1a", 0.4652, 0.9651, 0.2011], ["Pd", "1a", 0.4797, 0.6048, 0.587], ["Pd", "1a", 0.5353, 0.1407, 0.7674], ["Pd", "1a", 0.8467, 0.1692, 0.3587], ["Pd", "1a", 0.9084, 0.7541, 0.7592], ["Cu", "1a", 0.0051, 0.7655, 0.3864], ["Cu", "1a", 0.1792, 0.3697, 0.9765], ["Cu", "1a", 0.389, 0.7317, 0.9188], ["Cu", "1a", 0.6766, 0.3677, 0.9778], ["Zn", "1a", 0.2989, 0.0156, 0.5454], ["Zn", "1a", 0.8082, 0.6056, 0.1759]], "relaxed_in": "r²SCAN", "before_relaxation": {"source": "a calculated one from the Alexandria database", "space_group": "P1", "cell": {"a": 4.864, "b": 6.545, "c": 6.968, "alpha": 68.06, "beta": 80.9, "gamma": 80.97}, "sites": [["Pd", "1a", 0, 0, 0], ["Pd", "1a", 0.0003, 0.3615, 0.643], ["Pd", "1a", 0.335, 0.4304, 0.293], ["Pd", "1a", 0.4682, 0.9622, 0.2023], ["Pd", "1a", 0.4786, 0.602, 0.5899], ["Pd", "1a", 0.5353, 0.1398, 0.7683], ["Pd", "1a", 0.8475, 0.1647, 0.3611], ["Pd", "1a", 0.9046, 0.7526, 0.7616], ["Cu", "1a", 0.0111, 0.7632, 0.3872], ["Cu", "1a", 0.179, 0.367, 0.9794], ["Cu", "1a", 0.3874, 0.7294, 0.9247], ["Cu", "1a", 0.6759, 0.3658, 0.9798], ["Zn", "1a", 0.2974, 0.0113, 0.5495], ["Zn", "1a", 0.8096, 0.6019, 0.1807]]}}, "notes_on_the_results": {"notes": ["No lower state came from starting with parallel spins."]}, "run_times": {"relaxation_and_ground_state": ["The learned potential PET-MAD, first guess at the structure, which DFT may not use (14 atoms): 8 s on 4 vCPUs (AMD EPYC).", "r²SCAN single point (14 atoms, 45 k-points, spin-polarised): 63 s on 4 vCPUs (Intel Xeon).", "r²SCAN single point, 4 runs (14 atoms): from 21 s (180 k-points, light settings) to 51 s (448 k-points) on 16 vCPUs (Intel Xeon), summing to 2.3 min.", "r²SCAN relaxation (14 atoms, 200 k-points, 5 steps): 43 s on 16 vCPUs (Intel Xeon).", "r²SCAN single point with band energies (14 atoms, 240 k-points, bands at 584 k-points): 1.8 min on 16 vCPUs (Intel Xeon).", "Together these used 82 vCPU-minutes."]}}